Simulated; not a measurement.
{"title": "Ligand's substitution by a radical, on α-cristobalite SiO₂(101) with 4.9 single silanols per nm²: first SiH₂I₂ binds at O–H and loses I as HI; and in this step the radical OH replaces the grafted group's I, which leaves as a radical", "sort": "ligand's substitution by a radical", "process": "Steps of this sort occur in a plasma's half-cycle of atomic layer deposition. These molecules and this surface are one of many combinations that were calculated for comparison, and need not be a working process.", "equation": "O–SiH₂I* + OH → O–SiH₂(OH)* + I", "notation": "A star marks what is bound to the surface. The atoms before a grafted atom count the surface's hydrogens that its ligands have taken, and it may be bonded to more.", "surface": "α-cristobalite SiO₂(101) with 4.9 single silanols per nm², carrying the product of O–H* + SiH₂I₂ → O–SiH₂I* + HI. Its Si atom is bonded to one O of the face's own", "molecules": ["SiH₂I₂, diiodosilane", "OH, hydroxyl radical"], "series": [{"series": "on α-cristobalite SiO₂(101) with 4.9 single silanols per nm²: first SiH₂L₂ binds at O–H and loses L as HL; and in this step the radical OH replaces the grafted group's L, which leaves as a radical", "what_changes": "the ligand L", "here": "I"}, {"series": "on α-cristobalite SiO₂(101) with 4.9 single silanols per nm²: first SiH₂I₂ binds at O–H and loses I as HI; and in this step the radical OH replaces the grafted group's L, which leaves as a radical", "what_changes": "which ligand L reacts", "here": "I"}, {"series": "on α-cristobalite SiO₂(101) with 4.9 single silanols per nm²: first SiH₂I₂ binds at O–H and loses I as HI; and in this step the radical R replaces the grafted group's I, which leaves as a radical", "what_changes": "the radical R", "here": "OH"}], "method": {"slab": "The slab was cut from the bulk crystal, with two sheets of tetrahedra. Its lowest layers are held at the bulk's places, and their cut bonds are capped with H. Its top was annealed with the learned potential PET-MAD-S 1.6, and r²SCAN+rVV10 then chose among several forms. The cell has r²SCAN+rVV10's own lattice constants. For this record DFT relaxed all but the 40 held atoms of the slab's 115 (Si₃₃H₁₇O₆₄I), in a periodic cell of 12.86 by 12.86 Å at 99° (1.63 nm²) that is 27.5 Å high.", "dft": "Plane-wave PAW DFT in our DFT code, with a cutoff of 540 eV (around which the plane waves fade out), the Γ point alone, Gaussian smearing of 0.01 eV and a dipole correction. Each gas is one molecule in a box, at the same cutoff. Structures were converged on r²SCAN+rVV10's own forces, to 0.03 eV/Å unless a doubt says otherwise, by our optimiser, in which a learned potential only chooses the next point. Each energy is then a single point with a search for lower electronic states, magnetic ones included. The values in HSE06-D3(BJ), rev-vdW-DF2 and RPBE are such single points on r²SCAN+rVV10's structures, and not those methods' own minima or saddles. RPBE has no dispersion term, so can put a state that dispersion binds, as it does a large adsorbed molecule, far too high.", "search": "Paths were searched with the potential PET-MAD (PET-MAD-S 1.6, learned from r²SCAN without spin), with D3(BJ) added. From 1 choice of reacting atoms it relaxed 160 poses with the bonds half made, tried to climb from 32 of them to saddles, and drove the bonds from 20 other starts, and found 20 paths, repeats included. One of the lowest paths was then tried in DFT. A lower path, or another reaction altogether, may exist. Any barrier between the gas and the path's start wasn't searched for in DFT.", "clusters": "A value “on a cluster” is the slab's in HSE06-D3(BJ), plus the named method's less HSE06-D3(BJ)'s on H4IO2Si, which is cut from each structure around the reacting atoms, with H on its 1 cut bonds. A gas is its own cluster. Those runs are our DFT code's, all-electron and scalar-relativistic, with the functionals in x2c-TZVPPall with added diffuse functions, and with no counterpoise correction. CCSD(T) is on restricted Hartree–Fock orbitals, with a frozen core and frozen natural orbitals, in x2c-TZVPPall, and MP2 adds the step to x2c-QZVPPall with diffuse functions, without extrapolating. Whatever the cluster leaves out, such as most of a molecule's binding by dispersion, stays the hybrid's. As a test of the cut, the change from r²SCAN+rVV10 to HSE06-D3(BJ) in the reaction energy differs by 0.07 eV between cluster and slab, or 3% of that value.", "zero_point_terms": "They are harmonic, from the vibrations of 7 atoms at and around the reacting bonds, with all the others held. Each is for r²SCAN+rVV10's own states, and needn't suit a method whose value is between others."}, "known_errors": ["This sort of step hasn't been checked against measurements. Where 17 of our saddles' energies from the gas were set against experiments, mostly for small molecules on silicon and metals, r²SCAN+rVV10 was off by 0.38 eV on average (70% of their mean size), and too low in 16. On the same structures the error was 0.30 eV (55%) in rev-vdW-DF2, 0.28 eV (51%) in RPBE.", "In 97 random steps of this kind, searched with one potential, a second search with twice the tries found a path more than 0.1 eV lower, or one with no barrier, in 16, where barriers averaged 0.9 eV. Three slower ones hadn't ended, and neither search can find a mechanism that wasn't among its routes.", "On our structures, mostly of non-metals, VASP's single points repeated 133 of r²SCAN+rVV10's barriers to 0.008 eV on average (1% of their mean size), and 159 reaction energies to 0.012 eV (1%). A finer k-mesh moved such values by under 0.01 eV on average (under 1%), and by 0.17 eV at most.", "Energies are electronic ones, extrapolated to no smearing, with no zero-point, thermal or entropy terms and no spin–orbit coupling. They hold for this slab and coverage, and the slab's size wasn't varied for this case."], "doubts": ["Some of these results are doubtful; see the notes after them."], "reacting_bonds": {"site_and_mechanism": "at the grafted Si", "bonds_to_form": ["Si112–O116"], "bonds_to_break": ["Si112–I115"]}, "outcome": "No barrier was found along this path. DFT followed it downhill to the reacted state. It starts 0.12 eV below the reactants apart, with the gas's nearest atom 3.0 Å from one of the surface's. The path's largest rise is from the path's end to the products apart.", "values": [{"quantity": "barrier from the path's start to its end", "definition": "No saddle was found, in r²SCAN+rVV10. The other methods didn't test that.", "eV": {"r²SCAN+rVV10": 0.0}}, {"quantity": "largest rise", "definition": "Each method's own largest rise from one state to a later one, between the reactants and the products, among the states that it calculated. In r²SCAN+rVV10 it's from the path's end to the products apart.", "eV": {"r²SCAN+rVV10": 0.24, "CCSD(T) on a cluster": 0.17, "HSE06-D3(BJ)": 0.26, "rev-vdW-DF2": 0.23, "RPBE": 0.0, "ωB97M-V on a cluster": 0.24}, "agreement": "The slab's 3 methods with dispersion span 0.03 eV, or 12% of r²SCAN+rVV10's value.", "zero_point_term_to_add_eV": {"r²SCAN+rVV10": 0.0}}, {"quantity": "reaction energy", "definition": "The energy of the products apart less that of the reactants apart. It's negative where the step releases energy. The surface after was relaxed from this path's end, and may not be in its lowest form.", "eV": {"r²SCAN+rVV10": -2.07, "CCSD(T) on a cluster": -2.2, "HSE06-D3(BJ)": -1.96, "rev-vdW-DF2": -2.18, "RPBE": -2.11, "ωB97M-V on a cluster": -2.21}, "agreement": "The slab's 3 methods with dispersion agree on the sign, and span 0.22 eV, or 11% of r²SCAN+rVV10's value. RPBE, without dispersion, has the same sign as r²SCAN+rVV10.", "zero_point_term_to_add_eV": {"r²SCAN+rVV10": 0.15}}, {"quantity": "reaction energy to the lowest product found", "definition": "The same equation's energy, to the lowest product of a separate search over sites and conformers, which a learned potential proposed and DFT relaxed. No path to that product was calculated. This case's series take this value. Its route or site, before it relaxed: at the grafted Si. In it Si112 is bonded to H114, H113, O105 and O116; O116 is bonded to H117 and Si112.", "eV": {"r²SCAN+rVV10": -2.3, "HSE06-D3(BJ)": -2.19, "rev-vdW-DF2": -2.41, "RPBE": -2.23}, "agreement": "The slab's 3 methods with dispersion agree on the sign, and span 0.22 eV, or 10% of r²SCAN+rVV10's value. RPBE, without dispersion, has the same sign as r²SCAN+rVV10."}, {"quantity": "reaction energy before anything leaves", "definition": "The energy of the path's end less that of the reactants apart.", "eV": {"r²SCAN+rVV10": -2.31, "CCSD(T) on a cluster": -2.37, "HSE06-D3(BJ)": -2.22, "rev-vdW-DF2": -2.41, "RPBE": -1.93, "ωB97M-V on a cluster": -2.45}, "agreement": "The slab's 3 methods with dispersion agree on the sign, and span 0.19 eV, or 8% of r²SCAN+rVV10's value. RPBE, without dispersion, has the same sign as r²SCAN+rVV10.", "zero_point_term_to_add_eV": {"r²SCAN+rVV10": 0.15}}, {"quantity": "desorption energy of what leaves", "definition": "The energy of the products apart less that of the path's end. It includes the surface's relaxation afterwards, and no barrier to it was searched for.", "eV": {"r²SCAN+rVV10": 0.24, "CCSD(T) on a cluster": 0.17, "HSE06-D3(BJ)": 0.26, "rev-vdW-DF2": 0.23, "RPBE": -0.18, "ωB97M-V on a cluster": 0.24}, "agreement": "The slab's 3 methods with dispersion agree on the sign, and span 0.03 eV, or 12% of r²SCAN+rVV10's value. RPBE, without dispersion, has the opposite sign to r²SCAN+rVV10.", "zero_point_term_to_add_eV": {"r²SCAN+rVV10": 0.0}}], "states": {"about": "All of these are r²SCAN+rVV10's, unless a key names another method. An atom's number is its place in the cell, and a bonded neighbour is any atom within about 1.3 times the sum of the covalent radii, which at a saddle can be a mere contact. Energies count from the surface before the step, with any arriving gas far away. Stiff vibrations are the harmonic ones above 1300 cm⁻¹, of the atoms around the reacting bonds alone. Atoms' moments are Hirshfeld's. A slab's gap and edges are those of the whole thin slab at its k-points, surface states and underside included, so they aren't the material's own. Where a molecule has no bound empty level, its LUMO is a state of its box. The dipole is the whole cell's, and is positive where its positive end is on top.", "in_order": [{"state": "the surface before the step", "is": "a minimum", "lengths_Å": {"Si112–I115": 2.47}, "stiff_vibrations_per_cm": [2265, 2279], "bonded_neighbours_Å": {"Si112": "H113 1.47, H114 1.47, O105 1.61, I115 2.47", "I115": "Si112 2.47"}, "bader_charges_e": {"Si112": 2.86, "I115": -0.63}, "gap_eV": {"r²SCAN+rVV10": 5.67, "HSE06-D3(BJ)": 6.3}, "band_edges_from_the_vacuum_eV": {"r²SCAN+rVV10": {"highest_filled": -7.12, "lowest_empty": -1.45}, "HSE06-D3(BJ)": {"highest_filled": -7.58, "lowest_empty": -1.28}}, "dipole_e_Å": 0.02}, {"state": "the arriving gas", "is": "a molecule of HO", "stiff_vibrations_per_cm": [3717], "bonded_neighbours_Å": {"O116": "H117 0.97"}, "bader_charges_e": {"O116": -0.56}, "moments_muB": {"molecule": 1.0, "O116": 0.96}, "homo_lumo_gap_eV": {"r²SCAN+rVV10": 2.34, "HSE06-D3(BJ)": 4.1}}, {"state": "the path's start", "is": "no minimum, but the point from which DFT's free relaxation began, as the potential's search placed it", "energy_eV": -0.12, "lengths_Å": {"Si112–O116": 4.32, "Si112–I115": 2.49}}, {"state": "the path's end", "is": "a minimum", "energy_eV": -2.31, "lengths_Å": {"Si112–O116": 1.67, "Si112–I115": 3.89}, "stiff_vibrations_per_cm": [2248, 2293, 3857], "bonded_neighbours_Å": {"Si112": "H113 1.47, H114 1.48, O105 1.61, O116 1.67", "I115": "none", "O116": "H117 0.96, Si112 1.67"}, "bader_charges_e": {"Si112": 3.1, "I115": -0.03, "O116": -1.39}, "moments_muB": {"cell": 1.0, "I115": 0.86}, "gap_eV": {"r²SCAN+rVV10": 1.18, "HSE06-D3(BJ)": 2.02}, "dipole_e_Å": 0.29}, {"state": "the surface after the step", "is": "a minimum", "lengths_Å": {"Si112–O116": 1.66}, "stiff_vibrations_per_cm": [2241, 2277, 3836], "bonded_neighbours_Å": {"Si112": "H113 1.47, H114 1.48, O105 1.63, O116 1.66", "O116": "H117 0.96, Si112 1.66"}, "bader_charges_e": {"Si112": 3.1, "O116": -1.43}, "gap_eV": {"r²SCAN+rVV10": 6.63, "HSE06-D3(BJ)": 7.53}, "band_edges_from_the_vacuum_eV": {"r²SCAN+rVV10": {"highest_filled": -7.9, "lowest_empty": -1.27}, "HSE06-D3(BJ)": {"highest_filled": -8.66, "lowest_empty": -1.13}}, "dipole_e_Å": 0.21}, {"state": "the leaving gas", "is": "an atom of I", "bonded_neighbours_Å": {"I115": "none"}, "bader_charges_e": {"I115": 0.0}, "moments_muB": {"molecule": 1.0, "I115": 1.0}}]}, "structures": {"about": "Positions in Å of the reacting groups and the atoms that hold them, with the vacuum along +z. The slab is periodic in its plane, so two bonded atoms may be printed a cell apart. The minima and saddles are r²SCAN+rVV10's.", "the path's start": "O105 4.92 11.61 14.27; Si112 4.44 10.57 15.42; H113 3.36 9.70 14.96; H114 5.61 9.88 15.98; I115 3.46 11.82 17.33; O116 3.43 9.89 19.56; H117 3.91 10.44 20.21", "the path's end": "O105 4.95 11.57 14.19; Si112 4.41 10.69 15.43; H113 3.29 9.83 15.04; H114 5.54 9.96 16.05; I115 4.04 14.52 15.97; O116 3.81 11.74 16.58; H117 4.31 11.83 17.39"}, "notes_on_the_results": {"doubts": ["Spin–orbit coupling, which is left out, lowers a free I atom much more than a bound one. So the products apart lie too high here, in every method."]}, "run_times": ["search for the lowest product with the learned potential PET-MAD and D3(BJ), 2 runs (117 atoms): 386 to 515 s each on 16 vCPUs (AMD EPYC, Intel Xeon).", "first guesses at the step's saddles with the learned potential PET-MAD and D3(BJ) (117 atoms): 345 s on 16 vCPUs (AMD EPYC).", "relaxations with a learned potential, and not DFT (115 atoms): 37 s on one shared H100.", "checks of the proposed structures with the learned potential PET-MAD and D3(BJ) (117 atoms): 32 s on 8 vCPUs (Intel Xeon).", "r²SCAN+rVV10 relaxation in our DFT code, with the learned potential PET-MAD choosing the steps, 11 runs (112 to 116 atoms): 25 to 188 s each on 16 vCPUs (AMD EPYC, Intel Xeon).", "r²SCAN+rVV10 single point in our DFT code, with a search for lower electronic states, 13 runs (112 to 117 atoms): 40 to 176 s each on 16 vCPUs (AMD EPYC, Intel Xeon, Intel Xeon 6975P-C).", "r²SCAN+rVV10 relaxation of a molecule in our DFT code, with the learned potential PET-MAD choosing the steps, 3 runs (1 to 5 atoms): 15 to 91 s each on 8 vCPUs (AMD EPYC).", "r²SCAN+rVV10 single point of a molecule in our DFT code, with a search for lower electronic states, 3 runs (1 to 5 atoms): 17 to 164 s each on 8 vCPUs (AMD EPYC).", "search for the step's paths with the learned potential PET-MAD and D3(BJ) (117 atoms): 1,454 s on 16 vCPUs (Intel Xeon).", "r²SCAN+rVV10 search for saddles and their ends in our DFT code, with the learned potential PET-MAD choosing the steps (117 atoms): 2,111 s on 16 vCPUs (Intel Xeon).", "rev-vdW-DF2 single point in our DFT code, with a search for lower electronic states, 2 runs (115 to 116 atoms): 32 to 68 s each on 16 vCPUs (AMD EPYC, Intel Xeon).", "RPBE single point in our DFT code, with a search for lower electronic states, 2 runs (115 to 116 atoms): 24 to 32 s each on 16 vCPUs (AMD EPYC).", "HSE06-D3(BJ) single point in our DFT code, with a search for lower electronic states, 2 runs (115 to 116 atoms): 13 to 25 s each on one H100.", "ωB97M-V single point in our DFT code, with a search for lower electronic states (116 atoms): 35 s on one H100.", "rev-vdW-DF2 single point of a molecule in our DFT code, with a search for lower electronic states, 2 runs (1 to 2 atoms): 20 to 80 s each on 8 vCPUs (AMD EPYC).", "RPBE single point of a molecule in our DFT code, with a search for lower electronic states, 2 runs (1 to 2 atoms): 9 to 41 s each on 8 vCPUs (AMD EPYC).", "HSE06-D3(BJ) single point of a molecule in our DFT code, with a search for lower electronic states, 2 runs (1 to 2 atoms): 11 to 53 s each on 8 vCPUs (AMD EPYC, Intel Xeon).", "rev-vdW-DF2 single points on 2 structures in our DFT code, with a search for lower electronic states (117 atoms): 151 s on 16 vCPUs (AMD EPYC).", "RPBE single points on 2 structures in our DFT code, with a search for lower electronic states (117 atoms): 74 s on 16 vCPUs (AMD EPYC).", "HSE06-D3(BJ) single points on 2 structures in our DFT code, with a search for lower electronic states (117 atoms): 26 s on one H100.", "r²SCAN+rVV10 force constants by finite differences in our DFT code, 3 runs (115 to 117 atoms): 317 to 1,488 s each on 16 vCPUs (AMD EPYC, Intel Xeon).", "r²SCAN+rVV10 force constants by finite differences in our DFT code, 2 runs (1 to 2 atoms): 64 to 197 s each on 8 vCPUs (AMD EPYC, Intel Xeon).", "single points of a molecule or a capped cluster in HSE06-D3(BJ), ωB97M-V, r²SCAN+rVV10, in a triple-zeta basis, in our DFT code, 5 runs (1 to 8 atoms): 4 to 26 s each on 8 vCPUs (AMD EPYC, AMD EPYC 9755, Intel Xeon).", "CCSD(T) of a molecule or a capped cluster in a triple-zeta basis, with MP2 in a quadruple-zeta one, in our DFT code, 5 runs (1 to 8 atoms): 6 to 240 s each on 8 vCPUs (AMD EPYC, AMD EPYC 9755, Intel Xeon)."]}